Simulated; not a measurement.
{"formula": "Pt3SnBi2", "space_group": "Cmcm", "property": "relaxed structure and formation energy", "method": {"name": "r²SCAN", "program": "dft", "known_error": "On compounds other than oxides and halides in our tests, it missed measured formation enthalpies by 0.06 eV per atom and volumes by 1.6% on average. Its competing phases and elements may have used any of our builds. Put on one zero, their energies agreed within 0.13 meV per atom in nine of ten, but about one magnetic run in fifty ended in another state."}, "notes": ["A learned potential took the relaxation's first steps, and DFT finished it. No distortion of lower symmetry was looked for, except any that an order of spins or orbitals brings, so the crystal may be unstable against one.", "The values with spin–orbit coupling rest on a further run, with no atom moved. All the others leave it out. In our tests on four compounds of Pb, formation energies lay 0.12 eV per atom below measured enthalpies on average without the coupling, and 0.03 below with it.", "The hull is built from a list of measured and predicted phases of these elements, in the same method. Most of those were relaxed by a learned potential and then loosely by DFT, which in a few left the potential's cell as it was.", "In our tests the cohesive energies of 22 transition metals missed by 0.4 eV per atom on average, and a compound carries its elements' errors in proportion.", "Without spin–orbit coupling, which lowers free atoms of Tl, Pb, Bi and Po, the cohesive energy is too high.", "The states at the Fermi level are averaged over about 0.1 eV.", "A label such as Pt1 counts that element's sites, in the structure's order.", "The formation energy is relative to fcc Pt, grey Sn and rhombohedral Bi.", "Our list of phases has no other structure of this formula, so none was compared.", "r²SCAN puts grey tin, the reference for Sn, about 0.1 eV per atom too far below white tin, the metal (against the real difference in Mehl et al., arXiv:2010.07168). So a metal's formation energy can be about 0.1 eV too high for each Sn atom, as our fit to measured intermetallics also finds, with a wide scatter. That changes its energy above the hull only where elemental Sn is a competing phase."], "values": {"formation_energy_eV_per_atom": -0.371, "energy_above_hull_meV_per_atom": 16, "cohesive_energy_eV_per_atom": 4.52, "band_gap_eV": 0.0, "states_at_fermi_level_per_eV_per_atom": 0.42, "unenhanced_sommerfeld_coefficient_mJ_per_K2_per_mol_of_atoms": 0.98, "density_g_per_cm3": 14.02, "volume_Å3_per_atom": 22.14, "magnetic_order": "none", "formation_energy_with_spin_orbit_eV_per_atom": -0.278, "band_gap_with_spin_orbit_eV": 0.0, "states_at_fermi_level_with_spin_orbit_per_eV_per_atom": 0.41, "dimensions_of_bonding": 3, "is_polar": false, "nearest_neighbours_Å": {"Pt–Sn": 2.74, "Pt–Pt": 2.77, "Pt–Bi": 2.85}, "neighbours": {"Pt1": "2 Pt at 2.77 Å, 2 Sn at 2.81 Å and 4 Bi at 2.86 Å", "Pt2": "2 Sn at 2.74 Å, 2 Pt at 2.77 Å and 4 Bi (2 at 2.85 and 2 at 2.94 Å)", "Sn": "6 Pt (4 at 2.74 and 2 at 2.81 Å)", "Bi": "6 Pt (2 at 2.85, 2 at 2.86 and 2 at 2.94 Å)"}, "shortest_distances_of_other_pairs_Å": {"Bi–Bi": 3.7, "Sn–Bi": 3.73, "Sn–Sn": 3.76}, "lowest_mixture_of_other_formulas": [{"formula": "PtBi", "space_group": "P6_3/mmc", "share_of_atoms": 0.667, "formation_energy_eV_per_atom": -0.277, "structure_is_from": "the Materials Project"}, {"formula": "PtSn", "space_group": "P6_3/mmc", "share_of_atoms": 0.333, "formation_energy_eV_per_atom": -0.607, "structure_is_from": "the Materials Project"}], "energy_above_that_mixture_meV_per_atom": 16}, "structure": {"cell": {"a": 12.929, "b": 7.416, "c": 5.543}, "sites": [["Pt", "4a", 0, 0, 0], ["Pt", "8e", 0.3455, 0, 0], ["Sn", "4c", 0, 0.3291, 0.25], ["Bi", "8g", 0.1686, 0.835, 0.25]], "relaxed_in": "r²SCAN", "before_relaxation": {"source": "a calculated one from the Alexandria database", "space_group": "Cmcm", "cell": {"a": 13.051, "b": 7.486, "c": 5.586}, "sites": [["Pt", "4a", 0, 0, 0], ["Pt", "8e", 0.3462, 0, 0], ["Sn", "4c", 0, 0.328, 0.25], ["Bi", "8g", 0.1692, 0.836, 0.25]]}}, "notes_on_the_results": {"notes": ["The relaxed crystal is itself among the listed phases, one from Alexandria.", "No lower state came from starting with parallel spins."]}, "run_times": {"relaxation_and_ground_state": ["The learned potential PET-MAD, first guess at the structure, which DFT may not use (12 atoms): 16 s on 4 vCPUs (AMD EPYC).", "r²SCAN single point, 5 runs (12 atoms): from 7 s (120 k-points, light settings) to 25 s (320 k-points) on 4 vCPUs, summing to 74 s.", "r²SCAN relaxation (12 atoms, 175 k-points, 5 steps): 26 s on 4 vCPUs (Intel Xeon 6975P-C).", "r²SCAN relaxation (12 atoms, 320 k-points, 5 steps): 18 s on 16 vCPUs (AMD EPYC).", "r²SCAN single point with band energies (12 atoms, 189 k-points, bands at 166 k-points): 30 s on 4 vCPUs (Intel Xeon 6975P-C).", "r²SCAN single point with density of states (12 atoms, 90 k-points, 720-point k-mesh for the density of states): 20 s on 4 vCPUs (AMD EPYC 9R45).", "r²SCAN+SOC single point with density of states (12 atoms, 90 k-points, 720-point k-mesh for the density of states): 33 s on 16 vCPUs (AMD EPYC).", "Together these used 25 vCPU-minutes."]}}